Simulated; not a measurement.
{"formula": "ScPd2Cd", "space_group": "Fm-3m", "property": "Bader charges", "method": {"name": "r²SCAN, with Bader's analysis of the density", "program": "our DFT code", "known_error": "In our tests on over 100 crystals, our DFT code's and VASP's mean charges of an element differed by 0.01 e in the median, and by about 0.3 e at most, in perchlorates, where our DFT code's match a calculation with all the electrons."}, "notes": ["A Bader charge is not an oxidation state: in a salt it's usually smaller, and in an alloy it also counts how the atoms share the space.", "Our own script averages the atoms' charges, and gives any maximum of the density on a bond between two like atoms of a non-metal or metalloid to those atoms.", "Electrons between the atoms, as in an electride, count as an atom's unless the density has a maximum there."], "values": {"mean_charges_e": {"Sc": 1.66, "Pd": -0.91, "Cd": 0.17}, "mean_basin_volumes_Å3": {"Sc": 10.6, "Pd": 20.7, "Cd": 17.0}}, "structure": {"cell": {"a": 6.509}, "sites": [["Sc", "4a", 0, 0, 0], ["Pd", "8c", 0.25, 0.25, 0.25], ["Cd", "4b", 0.5, 0.5, 0.5]], "relaxed_in": "r²SCAN", "starting_structure": "a calculated one from the Open Quantum Materials Database"}, "ground_state": {"method": "r²SCAN", "program": "our DFT code", "energy_above_hull_meV_per_atom": 0, "magnetic_order": "none"}, "run_times": {"this_property": ["Our DFT code, r²SCAN single point with Bader charges (4 atoms, 15×15×15 k-mesh): 5 s on 4 vCPUs (AMD EPYC)."]}}